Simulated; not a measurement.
{"formula": "Ba2CoB6O12", "space_group": "R-3", "property": "orbital make-up of the electronic states", "method": {"name": "r²SCAN+U (U = 2.3 eV on Co), with Löwdin's projections of the states", "program": "our DFT code", "known_error": "In our tests on eleven compounds of Cr to Ni, VASP's U, which acts on other orbitals than our DFT code's, gave the d states 1 to 9 points more of the valence edge, in one made the lowest empty state another band's, and moved the d states' centre up by up to 0.4 eV and the anion's p down by up to 0.6 in the five where those were compared, while another choice of orbitals often changes a share by 10 to 60% of itself."}, "notes": ["Our DFT code projects the states on free atoms' orbitals, made orthogonal by Löwdin's method, and our own script averages over energy, so counts and shares are approximate.", "A shell's centre is the mean energy of the middle 80% of its filled states, over all its element's atoms, and its marks are the means around their 10% and 90% points. Its count includes its share of the bonds, so a formally empty shell has one too.", "What a shell has below the lowest energy that is counted, as in the 2s bands of N, O and F, is left out, so its count can be short.", "Energies are from the valence-band top, and states are counted down to −12 eV, or −17 for Ba 5p. A shell may have gaps between its marks, so its centre is a mean and needn't be a level. Weight in a distant band can pull a mark far out, and the centre too.", "The U lowers the filled states of the shell that it acts on and raises the empty ones, so these figures depend on its size.", "The shares of the highest filled and the lowest empty state are means over any states that are degenerate with them. Those within 0.3 eV can differ, since a flatter band nearby can outweigh that state.", "The rest of the states lies in shells that aren't named, such as most elements' outer s, or in no orbital, as between the atoms. Most metals' empty p shells aren't projected on, so their neighbours' counts and shares take in part of that weight.", "The empty d shell of Ba is projected on for the shares, and not for the counts.", "The d shell of Ba is wide enough to take in part of the neighbours' states, so its weight in the filled states can be too high.", "These states are calculated without spin–orbit coupling, which would split Ba 5p.", "The remaining notes are on the crystal's structure and ground state.", "In our tests on oxides, the gap in r²SCAN with a U missed measured ones by 0.5 eV on average, and was about as often too wide as too narrow.", "r²SCAN+U can choose the wrong magnetic order, or give one to a crystal that really has none."], "caution": "The crystal's structure or ground state is in some doubt; see the notes after the results.", "values": {"filled_shells": {"Ba 5p": {"electrons_per_atom": 5.9, "centre_eV": -11.13, "lower_mark_eV": -11.3, "upper_mark_eV": -9.8}, "Co 3d": {"electrons_per_atom": 7.2, "centre_eV": -2.18, "lower_mark_eV": -4.9, "upper_mark_eV": -0.1}, "B 2p": {"electrons_per_atom": 1.1, "centre_eV": -5.98, "lower_mark_eV": -8.7, "upper_mark_eV": -2.9}, "O 2p": {"electrons_per_atom": 5.0, "centre_eV": -3.94, "lower_mark_eV": -8.3, "upper_mark_eV": -1.6}}, "shares_within_0.3_eV_of_the_valence_band_top_percent": {"Co 3d": 80, "O 2p": 18, "B 2p": 1, "the rest": 1}, "shares_within_0.3_eV_of_the_conduction_band_bottom_percent": {"Co 3d": 96, "O 2p": 2, "B 2p": 1, "Ba 5d": 1, "the rest": 1}, "shares_of_the_highest_filled_state_percent": {"Co 3d": 73, "O 2p": 25, "the rest": 1}, "shares_of_the_lowest_empty_state_percent": {"Co 3d": 95, "O 2p": 2, "B 2p": 1, "Ba 5d": 1, "the rest": 1}, "other_spins_edge_below_the_valence_band_top_eV": 0.36, "other_spins_edge_above_the_conduction_band_bottom_eV": 0.99, "top_and_bottom_have_opposite_spins": false}, "structure": {"cell": {"a": 7.083, "c": 16.633}, "sites": [["Ba", "6c", 0, 0, 0.2105], ["Co", "3a", 0, 0, 0], ["B", "18f", 0.0551, 0.2238, 0.5888], ["O", "18f", 0.0031, 0.7644, 0.0802], ["O", "18f", 0.0522, 0.2149, 0.4107]], "relaxed_in": "r²SCAN+U (U = 2.3 eV on Co)", "starting_structure": "a measured one from the Crystallography Open Database"}, "ground_state": {"method": "r²SCAN+U", "program": "our DFT code", "energy_above_hull_meV_per_atom": 2, "magnetic_order": "ferromagnetic", "kind_of_order_is_decided_in_this_method": false}, "notes_on_the_results": {"notes": ["The highest energy at which Ba 5p holds most of the states is −10.98 eV, and the next band begins 1.95 eV above that.", "The remaining notes are on the crystal's structure and ground state.", "The magnetic order is undecided, since the lowest states are too close to rank with confidence.", "The gap depends on the order: in r²SCAN+U and on the same k-points, another state, with opposed spins and no net moment, has a gap that is 0.07 eV wider.", "The electrons with a U may settle in several states, and this is the lowest that a search found in this cell."]}, "run_times": {"this_property": ["Our DFT code, r²SCAN+U single point with density of states, 2 runs (21 atoms, 5×5×5 k-mesh, 10×10×10 k-mesh for the density of states, spin-polarised): 88 to 94 s each on 16 vCPUs (AMD EPYC).", "Of these, the runs added for the analysis of the shells used 25 vCPU-minutes.", "Of these, the runs added for the analysis of the band edges used 23 vCPU-minutes."]}}